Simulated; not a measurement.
{"formula": "BaPt2Sn2", "space_group": "P4/nmm", "property": "plasma frequency and Fermi velocity", "method": {"name": "r²SCAN", "program": "The DFT code and BoltzTraP2 26.3.1", "known_error": "In our tests on 28 metals, its plasma frequencies missed the measured ones by 13% in the median and were mostly too high, most of all in the magnets Fe and FeSn, at 1.7 and 2.6 times the measured."}, "notes": ["BoltzTraP2 interpolated the bands from 228 irreducible k-points. The sums over the Fermi surface are at 300 K, without spin–orbit coupling. The plasma frequency is Drude's, unscreened. All electrons are taken to have one mean free path λ, which isn't calculated. Correlations that make electrons heavier are left out."], "caution": "The crystal's structure or ground state is in some doubt; see the notes after the results.", "values": {"plasma_frequency_eV": 4.26, "rms_fermi_velocity_1e5_m_per_s": 5.91, "resistivity_times_mean_free_path_1e-16_ohm_m2": 16.7, "lowest_plasma_frequency_eV": 2.84, "highest_plasma_frequency_eV": 4.82, "resistivity_times_mean_free_path_along_best_axis_1e-16_ohm_m2": 12.7, "resistivity_times_mean_free_path_along_worst_axis_1e-16_ohm_m2": 46.1}, "structure": {"origin_choice": 2, "cell": {"a": 4.769, "c": 10.679}, "sites": [["Ba", "2c", 0.25, 0.25, 0.2464], ["Pt", "2a", 0.75, 0.25, 0], ["Pt", "2c", 0.25, 0.25, 0.6245], ["Sn", "2b", 0.75, 0.25, 0.5], ["Sn", "2c", 0.25, 0.25, 0.8801]], "relaxed_in": "r²SCAN", "starting_structure": "a calculated one from the Open Quantum Materials Database"}, "ground_state": {"method": "r²SCAN", "program": "dft", "energy_above_hull_meV_per_atom": 11, "magnetic_order": "none"}, "notes_on_the_results": {"notes": ["The plasma frequency is 4.82 eV in the ab plane and 2.84 along c, with a root mean square of 4.26. On their own k-mesh, these sums have 0.48 states per eV and atom at the Fermi level.", "The resistivity times λ is 12.7 × 10⁻¹⁶ Ω m² in the ab plane and 46.1 along c, with a harmonic mean of 16.7.", "The remaining notes are on the crystal's structure and ground state.", "The crystal lies 11 meV per atom above another structure of this formula, one from OQMD in space group P2_1/m."]}, "run_times": {"this_property": ["r²SCAN single point with band energies (10 atoms, 192 k-points, bands at 40 k-points): 24 s on 4 vCPUs (AMD EPYC).", "r²SCAN single point with band energies, 4 runs (10 atoms, 192 k-points): from 12 s (bands at 93 k-points) to 25 s (bands at 320 k-points) on 16 vCPUs (AMD EPYC), summing to 65 s.", "BoltzTraP2, band interpolation and Boltzmann transport, 3 runs (10 atoms, 7 bands): from 4 s (40 irreducible k-points) to 5 s (228 irreducible k-points) on 4 vCPUs (AMD EPYC), summing to 13 s.", "Together these used 20 vCPU-minutes."]}}